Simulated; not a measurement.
{"formula": "Y3RuRh2", "space_group": "Cmmm", "property": "Mössbauer parameters", "of": {"nucleus": "99Ru"}, "method": {"name": "r²SCAN", "program": "dft", "known_error": "In our tests its isomer shifts missed 11 measured ones by 0.06 mm/s on average, of a range of 1.9."}, "notes": ["The parameters are for atoms at rest. Velocities are for the γ ray of 89.4 keV. The coupling is eQVzz, for the excited level's tabulated quadrupole moment Q of +231 mb (Stone, IAEA, INDC(NDS)-0833, 2021).", "The isomer shift is against Ru metal, from the density at the nucleus by a straight line that is fitted to the measured shifts of 11 sites. Four of those are complex ions, which we calculated in salts of our own choice. We haven't compared this nucleus's calculated couplings with measured ones."], "caution": "Some of these results are doubtful; see the notes after them.", "values": {"sites": {"Ru": {"isomer_shift_mm_per_s": -0.19, "quadrupole_coupling_mm_per_s": 0.06}}}, "structure": {"cell": {"a": 4.818, "b": 14.451, "c": 6.812}, "sites": [["Y", "4k", 0, 0, 0.2481], ["Y", "8n", 0, 0.3325, 0.2475], ["Ru", "4i", 0, 0.1664, 0], ["Rh", "2b", 0.5, 0, 0], ["Rh", "2c", 0.5, 0, 0.5], ["Rh", "4j", 0, 0.1659, 0.5]], "relaxed_in": "r²SCAN", "starting_structure": "a calculated one from the Alexandria database"}, "ground_state": {"method": "r²SCAN", "program": "dft", "energy_above_hull_meV_per_atom": 0, "magnetic_order": "none"}, "notes_on_the_results": {"notes": ["At Ru, a coarser mesh of k-points changes the quadrupole coupling by 0.02 mm/s.", "So its gradient, in 10²¹ V/m², isn't given as a value: Vzz = +0.82 along c and η = 0.22.", "By Löwdin's projections, Ru's d orbitals hold 7.58 electrons, and dxy + dx²−y² − (dxz + dyz)/2 − dz² is −0.02, with z along the axis of Vzz. These counts move charge from anions to cations, so they compare only between sites with like neighbours, and to about 0.03 electron. A positive imbalance makes Vzz more positive, but uneven p orbitals, which aren't counted, often outweigh it."]}, "run_times": {"this_property": ["r²SCAN single point with electric field gradients, 2 runs (12 atoms): 11 s (420 k-points) and 21 s (900 k-points) on 16 vCPUs (AMD EPYC).", "r²SCAN single point (12 atoms, 420 k-points): 9 s on 16 vCPUs (AMD EPYC).", "Together these used 11 vCPU-minutes."]}}